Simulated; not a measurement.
{"material": "amorphous SiO₂/largely crystalline HfO₂ with an oxide layer of 75% Sc and 25% Mg", "family": "dipole layers between amorphous silica and largely crystalline hafnia", "design": {"dopant": "Mg", "codopant": "Sc", "share": 75}, "added_cations_1e14_per_cm2": {"Mg": 1.81, "Sc": 5.44}, "method": "Learned potentials made this structure. NEP89 quenched the two films, and PET-MAD relaxed them, and then, with every mass set to 25 u, melted the middle of the stack at 5000 K, held it at 3200 K for 4.5 ps, cooled it to 1400 K in 9 ps and then to 100 K, and relaxed it. r²SCAN at 500 eV (PAW, Γ point, dipole correction) then relaxed it for up to 12 steps, towards 0.12 eV/Å. Atoms tagged 0 stayed where the potentials put them, and those tagged 2 moved as one body. The undoped stacks' and crystalline oxides' values were calculated beforehand in the DFT code, with the same PAW files. A threshold shift is the vacuum step of a blank, which is the same stack with a layer of HfO₂, less this stack's.", "check_against_measurements": "This method missed its check: for six elements, differences between mean shifts were 0.32 V off, where 0.25 was allowed and predicting no change gives 0.44. That supports a large change's direction, and not its size. The other quantities are unchecked. Measured with Sc alone, in other stacks: −0.05 V for a whole film of its oxide, with fixed charge taken out (Adachi et al., ECS Transactions 11(4), 157, 2007).", "limits": "There is no silicon channel, gate metal or fixed charge, and the layer was put at the interface by hand. The potentials have no explicit long-range electrostatics. PET-MAD's energies favour large dipoles more than r²SCAN's do, so it probably exaggerates differences between layers. The slab's free faces can set its gap. The melt's height is fixed by an assumed volume for each oxide, which the added thickness mostly repeats.", "note": "This is one small glass. Its step scatters from glass to glass by 0.6 to 1.2 V, depending on the layer, so only the mean of many is a prediction. A state's shares are as the DFT code divides it among the atoms, and another division would give other shares.", "zero_of_the_shifts": "The blank only adds HfO₂ to HfO₂, which should shift nothing, yet its vacuum step lies 0.26 ± 0.05 V from that of the stack with no layer, for an unknown cause. So the zero of these shifts is unsure by about that much, and those from the blank were mostly more negative than the measured ones. This layer's mean shift is negative from the blank and positive from the stack with no layer, so the calculation doesn't show which way it moves a threshold.", "threshold_shift_of_all_cells_V": {"mean": -0.183, "standard_error": 0.07, "cells": 128, "mean_from_the_stack_with_no_layer": 0.082}, "r2SCAN": {"vacuum_step_hafnia_less_silica_eV": -1.64, "slab_gap_eV": 4.251, "highest_filled_state_shares": {"Si": 0.03, "O": 0.95, "Hf": 0.0, "Sc": 0.02, "Mg": 0.0}, "lowest_empty_state_shares": {"Si": 0.0, "O": 0.43, "Hf": 0.57, "Sc": 0.0, "Mg": 0.0}, "threshold_shift_V": 0.1, "largest_force_left_eV_per_angstrom": 0.17, "dopants": {"Mg": {"effective_coordination_number": 4.42, "oxygen_bond_angstrom": 2.106, "share_of_its_oxygens_on_Si": 0.56, "share_of_its_oxygens_on_Hf": 0.89}, "Sc": {"effective_coordination_number": 4.63, "oxygen_bond_angstrom": 2.059, "share_of_its_oxygens_on_Si": 0.59, "share_of_its_oxygens_on_Hf": 0.59}}, "Si_O_Si_bridges": 35, "oxygens_on_one_Si": 26, "O_O_bonds": 0}, "structure_from_the_learned_potentials": {"cell_angstrom": [10.5, 10.5, 29.0], "elements": "Si O Si O O O O Si Si Si O Si Si O O O O O Si O O O Si Si O O Si O O Si Si O Si O O O O O Si O O Si O O O O O Si Si O O O O Si Si O O O O O O Si Si O O O O Si O Si O O O Hf Hf O Hf Hf O Hf Hf O O O O O O O O O Hf Hf Hf O O O O O O O Hf Hf Hf Hf O O O O Hf O O O Hf O O Hf O O O O O Hf O O O O O Hf O O O O Hf O Hf Hf Hf Hf O O O O O Hf O Sc O O Sc Sc Sc O O Sc O O O O Mg Sc O Mg O", "tags": "1111100100001101100111010101011000010011100001010010110000011100101110112221112112112111112221111212111212121111121222121121221211121111121112211111111111111111111", "positions_angstrom": [[7.548, 5.372, 9.764], [6.154, 5.45, 13.774], [3.24, 6.395, 9.601], [5.28, 9.939, 11.124], [7.516, 6.259, 11.093], [4.228, 0.771, 6.133], [3.615, 0.023, 8.488], [0.427, 7.294, 10.014], [8.544, 1.323, 6.249], [1.654, 8.799, 6.754], [7.317, 7.693, 6.231], [6.32, 3.353, 6.286], [7.076, 5.167, 17.802], [8.98, 4.446, 9.794], [10.498, 6.438, 8.675], [8.961, 6.22, 13.716], [0.109, 6.015, 11.007], [3.289, 8.769, 6.584], [4.272, 9.977, 7.103], [10.26, 8.512, 10.756], [2.959, 9.286, 11.736], [9.743, 6.638, 17.459], [1.027, 1.058, 5.965], [5.521, 3.03, 9.312], [3.034, 5.487, 8.15], [5.854, 2.05, 10.574], [7.544, 6.204, 6.873], [4.826, 7.771, 12.554], [8.376, 9.32, 8.114], [6.392, 0.594, 10.92], [0.035, 4.468, 10.338], [3.107, 3.1, 7.26], [0.102, 6.146, 7.095], [7.594, 2.522, 5.701], [7.888, 10.376, 5.834], [1.198, 3.938, 9.261], [9.104, 5.886, 6.566], [1.35, 9.315, 8.295], [2.232, 0.306, 11.701], [9.522, 0.482, 10.222], [4.402, 7.597, 9.884], [2.081, 4.222, 7.795], [1.308, 1.248, 7.57], [0.946, 4.78, 6.787], [2.177, 1.953, 5.187], [2.09, 2.161, 14.663], [8.712, 1.345, 7.894], [4.912, 4.657, 14.409], [7.343, 9.203, 6.834], [6.665, 4.953, 6.293], [0.868, 0.18, 12.569], [1.139, 9.95, 5.706], [4.275, 5.704, 15.534], [3.949, 10.187, 15.382], [8.544, 0.18, 9.018], [5.803, 9.532, 7.225], [6.145, 2.661, 7.764], [0.892, 7.412, 6.445], [7.179, 6.339, 8.452], [0.615, 3.864, 11.78], [3.237, 5.431, 10.866], [4.435, 8.586, 11.198], [2.012, 0.276, 8.682], [4.918, 3.121, 5.449], [7.048, 0.141, 9.559], [10.025, 1.533, 5.605], [1.788, 0.703, 10.189], [0.414, 5.608, 17.978], [3.943, 3.173, 9.579], [3.613, 2.255, 5.96], [6.3, 4.373, 9.734], [8.217, 4.167, 17.246], [2.055, 9.393, 21.964], [9.061, 7.722, 23.095], [0.322, 5.285, 21.486], [0.225, 5.935, 19.569], [9.074, 2.378, 20.889], [7.2, 6.94, 12.918], [9.071, 4.296, 21.992], [3.632, 0.286, 18.698], [5.621, 7.794, 19.496], [7.312, 6.477, 23.223], [0.28, 4.06, 17.576], [7.318, 0.824, 20.646], [5.559, 1.33, 22.669], [2.096, 9.454, 18.168], [3.955, 8.867, 19.652], [5.102, 0.328, 14.389], [2.05, 1.447, 18.982], [7.222, 6.296, 16.604], [3.802, 10.494, 22.502], [7.303, 10.494, 22.513], [5.559, 7.73, 23.088], [4.186, 8.563, 15.514], [3.826, 3.384, 20.418], [6.958, 8.278, 14.629], [9.096, 9.506, 18.247], [3.814, 8.916, 23.805], [5.684, 4.311, 17.854], [9.062, 1.326, 22.685], [0.387, 0.03, 18.686], [0.306, 5.632, 13.166], [3.832, 5.246, 17.532], [3.822, 5.288, 21.485], [5.512, 1.393, 18.833], [2.061, 1.33, 22.667], [7.342, 5.978, 19.266], [2.05, 6.823, 21.288], [5.927, 7.854, 16.248], [3.84, 0.877, 20.711], [10.025, 2.603, 15.218], [3.672, 6.03, 19.584], [2.073, 2.392, 20.876], [5.572, 4.302, 21.982], [7.372, 8.658, 19.81], [0.301, 10.492, 22.512], [5.552, 6.822, 21.282], [3.811, 6.475, 23.226], [2.52, 10.049, 14.592], [0.307, 8.912, 23.813], [0.388, 8.546, 19.728], [7.409, 0.169, 18.625], [7.301, 8.915, 23.813], [3.003, 3.613, 17.034], [2.071, 4.3, 21.983], [0.312, 6.471, 23.232], [7.324, 3.388, 20.431], [7.327, 5.286, 21.484], [0.318, 3.353, 20.5], [3.869, 4.046, 13.241], [7.444, 1.358, 16.889], [5.56, 9.395, 21.953], [9.489, 9.975, 11.929], [0.491, 5.168, 15.064], [9.185, 2.394, 16.992], [9.13, 7.689, 19.278], [5.563, 2.363, 20.826], [2.058, 7.725, 23.093], [5.04, 6.958, 17.812], [0.19, 0.834, 16.847], [0.272, 0.771, 20.677], [9.064, 6.819, 21.287], [9.055, 9.389, 21.967], [2.219, 7.698, 19.356], [4.028, 0.631, 16.702], [0.514, 0.824, 14.73], [1.997, 7.408, 9.801], [9.13, 1.582, 18.917], [3.065, 8.182, 13.667], [3.901, 2.105, 13.958], [1.368, 3.558, 15.851], [5.265, 3.215, 15.142], [7.409, 0.707, 12.171], [7.275, 10.143, 13.886], [1.904, 6.322, 17.724], [7.948, 8.763, 12.387], [3.182, 1.546, 12.125], [1.569, 7.072, 13.299], [9.035, 5.774, 15.735], [2.954, 3.57, 11.219], [9.242, 10.493, 13.997], [5.57, 2.354, 16.943], [6.181, 9.268, 17.637]]}, "structure_after_r2SCAN": {"cell_angstrom": [10.5, 10.5, 29.0], "elements": "Si O Si O O O O Si Si Si O Si Si O O O O O Si O O O Si Si O O Si O O Si Si O Si O O O O O Si O O Si O O O O O Si Si O O O O Si Si O O O O O O Si Si O O O O Si O Si O O O Hf Hf O Hf Hf O Hf Hf O O O O O O O O O Hf Hf Hf O O O O O O O Hf Hf Hf Hf O O O O Hf O O O Hf O O Hf O O O O O Hf O O O O O Hf O O O O Hf O Hf Hf Hf Hf O O O O O Hf O Sc O O Sc Sc Sc O O Sc O O O O Mg Sc O Mg O", "tags": "1111100100001101100111010101011000010011100001010010110000011100101110112221112112112111112221111212111212121111121222121121221211121111121112211111111111111111111", "positions_angstrom": [[7.54, 5.279, 9.688], [6.017, 5.244, 13.89], [3.251, 6.286, 9.631], [5.285, 9.853, 11.086], [7.554, 6.068, 11.069], [4.228, 0.771, 6.133], [3.615, 0.023, 8.488], [0.413, 7.129, 10.072], [8.544, 1.323, 6.249], [1.654, 8.799, 6.754], [7.317, 7.693, 6.231], [6.32, 3.353, 6.286], [7.025, 4.106, 17.681], [8.948, 4.325, 9.632], [10.498, 6.438, 8.675], [8.848, 5.853, 13.634], [0.093, 5.78, 10.965], [3.289, 8.769, 6.584], [4.272, 9.977, 7.103], [10.16, 8.289, 10.813], [2.985, 9.056, 11.652], [9.675, 5.635, 17.348], [1.027, 1.058, 5.965], [5.575, 2.919, 9.337], [3.034, 5.487, 8.15], [5.97, 2.021, 10.678], [7.544, 6.204, 6.873], [4.921, 7.544, 12.4], [8.376, 9.32, 8.114], [6.428, 0.506, 10.998], [-0.022, 4.269, 10.24], [3.107, 3.1, 7.26], [0.102, 6.146, 7.095], [7.594, 2.522, 5.701], [7.888, 10.376, 5.834], [1.2, 3.851, 9.204], [9.104, 5.886, 6.566], [1.35, 9.315, 8.295], [2.196, 0.047, 11.638], [9.521, 0.348, 10.249], [4.411, 7.486, 9.804], [2.081, 4.222, 7.795], [1.308, 1.248, 7.57], [0.946, 4.78, 6.787], [2.177, 1.953, 5.187], [2.119, 1.429, 14.506], [8.712, 1.345, 7.894], [4.934, 4.12, 14.352], [7.343, 9.203, 6.834], [6.665, 4.953, 6.293], [0.837, -0.182, 12.486], [1.139, 9.95, 5.706], [4.233, 5.026, 15.546], [3.943, 9.467, 15.236], [8.544, 0.18, 9.018], [5.803, 9.532, 7.225], [6.145, 2.661, 7.764], [0.892, 7.412, 6.445], [7.179, 6.339, 8.452], [0.432, 3.558, 11.664], [3.288, 5.245, 10.85], [4.501, 8.468, 11.119], [2.012, 0.276, 8.682], [4.918, 3.121, 5.449], [7.058, 0.139, 9.59], [10.025, 1.533, 5.605], [1.731, 0.626, 10.192], [0.342, 4.584, 17.834], [3.986, 2.94, 9.58], [3.613, 2.255, 5.96], [6.253, 4.33, 9.698], [8.101, 3.004, 17.262], [2.019, 8.223, 21.8], [9.025, 6.552, 22.93], [0.286, 4.115, 21.322], [0.139, 4.813, 19.426], [9.036, 1.215, 20.725], [7.108, 6.694, 12.867], [9.035, 3.126, 21.827], [3.645, -0.844, 18.559], [5.618, 6.744, 19.365], [7.276, 5.307, 23.058], [0.231, 3.059, 17.38], [7.295, -0.331, 20.482], [5.523, 0.16, 22.504], [2.099, 8.359, 18.004], [3.903, 7.751, 19.594], [5.036, -0.221, 14.317], [2.049, 0.319, 18.837], [7.153, 5.243, 16.482], [3.766, 9.324, 22.337], [7.267, 9.324, 22.349], [5.523, 6.56, 22.924], [4.207, 7.843, 15.226], [3.793, 2.233, 20.253], [6.96, 7.77, 14.77], [9.076, 8.414, 18.079], [3.778, 7.746, 23.64], [5.6, 3.296, 17.74], [9.026, 0.156, 22.52], [0.374, -1.063, 18.499], [0.151, 5.203, 13.063], [3.78, 4.247, 17.453], [3.786, 4.119, 21.32], [5.542, 0.342, 18.68], [2.025, 0.16, 22.502], [7.276, 4.915, 19.133], [2.014, 5.653, 21.123], [5.734, 6.731, 15.977], [3.837, -0.266, 20.552], [10.072, 1.733, 15.126], [3.595, 4.889, 19.441], [2.041, 1.237, 20.723], [5.536, 3.132, 21.817], [7.368, 7.598, 19.676], [0.265, 9.322, 22.347], [5.516, 5.652, 21.118], [3.775, 5.305, 23.061], [2.487, 9.338, 14.489], [0.271, 7.742, 23.649], [0.374, 7.449, 19.58], [7.358, -0.954, 18.418], [7.265, 7.745, 23.649], [2.944, 2.738, 16.691], [2.035, 3.13, 21.819], [0.276, 5.301, 23.067], [7.292, 2.248, 20.272], [7.291, 4.116, 21.32], [0.285, 2.197, 20.332], [3.887, 3.604, 13.185], [7.44, 0.245, 16.563], [5.524, 8.225, 21.788], [9.357, 9.746, 11.922], [0.266, 4.442, 14.862], [9.183, 1.36, 16.846], [9.101, 6.617, 19.169], [5.542, 1.214, 20.674], [2.022, 6.555, 22.929], [4.953, 5.983, 17.695], [0.171, -0.19, 16.704], [0.225, -0.378, 20.51], [9.028, 5.649, 21.122], [9.019, 8.219, 21.803], [2.199, 6.618, 19.239], [4.01, -0.236, 16.632], [0.618, 0.01, 14.65], [1.99, 7.265, 9.936], [9.068, 0.483, 18.734], [3.028, 7.649, 13.419], [3.937, 1.579, 13.886], [1.254, 2.83, 15.581], [5.399, 2.664, 14.961], [7.412, 0.44, 12.287], [7.287, 9.679, 14.1], [1.823, 5.302, 17.591], [7.798, 8.491, 12.419], [3.201, 1.243, 12.055], [1.507, 6.542, 13.306], [8.952, 5.19, 15.543], [3.031, 3.337, 11.199], [9.27, 9.881, 13.999], [5.616, 1.392, 16.817], [6.023, 8.2, 17.562]]}, "run_times": ["melt and quench of 2 cells with the learned potential PET-MAD, 64 runs (163 atoms): 2,967 to 6,470 s each on 4 vCPUs (AMD EPYC, Intel Xeon).", "r²SCAN relaxation, 128 runs (163 atoms): 99 to 826 s each on 16 vCPUs (AMD EPYC, Intel Xeon).", "HSE06 single point, 4 runs (163 atoms): 669 to 952 s each on 16 vCPUs (Intel Xeon)."]}